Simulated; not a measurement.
{"formula": "CdZn3O4", "space_group": "Pmn2_1", "property": "point defect", "of": {"defect": "Tb on Cd's site"}, "method": {"name": "HSE06 supercell at one k-point, with the atoms held where r²SCAN left them after a search in PBEsol, and corrected for its size, with the 4f electrons of Tb held in the core, as many as Tb³⁺ has", "program": "VASP 6.6.1, with our DFT code for the band gap and the permittivities, and pydefect 0.10.1 for the correction", "known_error": "This sort of defect wasn't checked systematically, but donors' levels deeper than 0.1 eV were 0.3 eV from measured ones on average, and anion vacancies' 0.5 eV; any level at which the 4f shell of Tb gains or loses an electron is missing, and so is any charge that needs one."}, "notes": ["Charges from +1 to −1 were calculated, in a supercell of 64 atoms whose images lie 10.3 Å apart. There, at one mean-value k-point, away from Γ, VASP relaxed ten defect structures with PBEsol, and then, with r²SCAN, the best at each charge that the defect held. A relaxation stops, often at its first step in the second functional, once it is predicted to gain under 4 meV more in the first or 8 meV in the second, and that gain is counted. One that runs out of steps may have up to 50 meV left. The size correction (after Kumagai and Oba) uses a static permittivity of 9.7 to 10.6 by axis.", "Only the nearest neighbours are listed, so longer bonds may be left out.", "A shallow level's depth isn't the hybrid's own, since the model takes its mass and permittivity from the study in r²SCAN.", "The remaining notes are on the crystal's structure and ground state.", "The gap of an oxide of Zn, Cd, In or tetravalent Sn in r²SCAN is often half the real one."], "caution": "Some of these results are doubtful; see the notes after them.", "structure": {"cell": {"a": 6.657, "b": 5.757, "c": 5.338}, "sites": [["Cd", "2a", 0, 0.1637, 0], ["Zn", "2a", 0, 0.8226, 0.4986], ["Zn", "4b", 0.2486, 0.3361, 0.5005], ["O", "2a", 0, 0.1585, 0.583], ["O", "2a", 0, 0.8025, 0.129], ["O", "4b", 0.2325, 0.6545, 0.6319]], "relaxed_in": "r²SCAN", "starting_structure": "a calculated one from the Alexandria database"}, "values": {"host_band_gap_eV": 1.99, "stable_charges": [1, 0], "further_charges_may_be_stable": true, "transition_levels": [{"charges": "+1/0", "above_valence_band_eV": 1.96, "below_conduction_band_eV": 0.02, "kind": "shallow donor"}]}, "ground_state": {"method": "r²SCAN", "program": "our DFT code", "energy_above_hull_meV_per_atom": 25, "magnetic_order": "none"}, "notes_on_the_results": {"notes": ["VASP then ran HSE06 on two of the defect's structures and on the perfect cell, with the atoms held. Those are the states that were stable in r²SCAN or might become so, and the hybrid hasn't tested any other charge. The valence-band top is the perfect cell's highest level, moved by r²SCAN's step from its k-point to the true top, and the gap of 2.0 eV is HSE06's by our DFT code.", "As the Fermi level rises through the gap, the defect's charge goes from +1 to 0. (+1/0) is shallow: no deeper state of its electron was found, and a hydrogen-like model with a calculated band mass of 0.17 free-electron masses binds it by roughly 0.023 eV. No negative state was found to be stable in the gap.", "Counting from the valence-band top, the study from r²SCAN's energies, in the same gap, has (+1/0) shallow, about 0.023 eV from the conduction-band bottom by a hydrogen-like model.", "At a charge of +1, it has 4 O at 2.16 to 2.21 Å, where Cd had 4 O at 2.18 to 2.23 Å.", "In HSE06 some of the charge is in a band at a charge of 0, so that state is left out.", "The 4f electrons of Tb are held in the core, so any band edge, level or trapping that they would bring is left out. At a charge of −1 the extra electrons spread widely from each of the search's usual starting structures that settled in PBEsol, whose conduction band lies too low. So four distorted starting structures were relaxed again at a k-point where that band lies 1.00 eV higher. None gave a settled structure with those electrons localised in the gap. A DX centre isn't ruled out.", "These further numbers aren't settled. A state at a charge of 0 isn't counted, since some of the charge is in a band. If it is counted, then by HSE06's own states, at +1 and 0, (+1/0) lies 0.61 eV inside the conduction band. The energy of so spread an electron depends on the cell. At its one k-point, the perfect crystal's lowest empty level lies 0.94 eV above the conduction-band bottom, and the electron gains up to 0.16 eV by exchange with itself.", "The remaining notes are on the crystal's structure and ground state.", "Learned potentials relaxed some other structures of this formula and put them higher, and DFT didn't calculate them, so one may still be lower."]}, "run_times": {"this_property": ["Our DFT code, r²SCAN single point (16 atoms, 48 k-points): 13 s on 4 vCPUs (Intel Xeon).", "Our DFT code, HSE06 single point (16 atoms, 90 k-points): 2.0 min on 16 vCPUs (Intel Xeon).", "Our DFT code, r²SCAN single point with band energies (16 atoms, 108 k-points, bands at 4 k-points): 26 s on 4 vCPUs (Intel Xeon).", "Our DFT code, r²SCAN DFPT Γ-point phonons, permittivity and Born charges with their ground state (16 atoms, 200 k-points, 990-point k-mesh for the density and further k-points of its own for the field's response): 4.9 min on 16 vCPUs (AMD EPYC).", "pydefect, finite-size charge corrections, 10 runs: 2 to 3 s each on 4 vCPUs (AMD EPYC), summing to 21 s.", "Its runs, timed or not, include those on the perfect crystal, and the semilocal search for the defect's structures."]}}